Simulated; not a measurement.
{"formula": "MnPa2S6", "space_group": "Pnnm", "property": "magnetic ground state among collinear orders", "method": {"name": "r²SCAN+rVV10", "program": "dft", "known_error": "On insulators without a U in our tests, it told rightly whether a magnet has a net moment or is an antiferromagnet in 124 of 135, missed measured ordered moments by 0.4 μB on average, and gave an order to 9 of 22 that really have none. Its competing phases and elements may have used any of our builds. Put on one zero, their energies agreed within 0.13 meV per atom in nine of ten, but about one magnetic run in fifty ended in another state."}, "notes": ["The moments are spins alone, and a site's is that within a sphere whose radius is about 0.4 of its atom's shortest bond.", "The values with spin–orbit coupling rest on a further run, with no atom moved and the spins started along c. All the others leave it out.", "Few compounds of Pa have been made, so a missing competing phase is likelier than usual.", "Without a U, the gap in r²SCAN+rVV10 of a compound with moments on an open d shell can be several times too narrow.", "With spin–orbit coupling a gap in r²SCAN+rVV10 is usually too narrow, so it needn't be nearer the real one than the gap without."], "caution": "Some of these results are doubtful; see the notes after them.", "structure": {"cell": {"a": 6.104, "b": 6.395, "c": 11.353}, "sites": [["Mn", "2a", 0, 0, 0], ["Pa", "4f", 0, 0.5, 0.1774], ["S", "4g", 0.2226, 0.3339, 0], ["S", "8h", 0.2478, 0.8361, 0.1582]], "relaxed_in": "r²SCAN+rVV10", "starting_structure": "a calculated one from the Alexandria database"}, "values": {"magnetic_order": "antiferromagnetic", "kind_of_order_is_decided_in_this_method": true, "net_moment_μB_per_formula_unit": 0.0, "site_moments_μB": {"Mn": [4.22, -4.22]}, "with_spin_orbit": {"sizes_of_spin_moments_μB": {"Mn": 4.22}}, "without_it_on_the_same_k_points": {"sizes_of_spin_moments_μB": {"Mn": 4.22}}, "list_of_orders": [{"order": "the ground state's order (spins opposed in none of the Mn–Mn pairs at 6.10 Å, none at 6.40 Å and all at 7.19 Å)", "energy_meV_per_magnetic_atom": -1.5}, {"order": "spins opposed in none of the Mn–Mn pairs at 6.10 Å, none at 6.40 Å and half at 7.19 Å", "energy_meV_per_magnetic_atom": -0.8}, {"order": "spins opposed in all of the Mn–Mn pairs at 6.10 Å, none at 6.40 Å and half at 7.19 Å", "energy_meV_per_magnetic_atom": -0.5}, {"order": "parallel spins", "energy_meV_per_magnetic_atom": 0}]}, "ground_state": {"method": "r²SCAN+rVV10", "program": "dft", "energy_above_hull_meV_per_atom": 71}, "notes_on_the_results": {"notes": ["By their coarse meshes of k-points, the list's energies can be several meV off.", "Spins are parallel out to 6.40 Å, and opposed in all of the Mn–Mn pairs at 7.19 Å and in none at 8.84 Å. The spins form alternating (001) layers, 5.7 Å apart. With its spins parallel, the net moment is 5.00 μB per formula unit, which counts the spin outside the spheres too.", "This is the lowest state found from six collinear starts. The list's distances and energies, per Mn, are from rougher runs with fewer k-points, on the structure relaxed from parallel spins. With the full k-points, and relaxed only where that promised a gain, this state lies 1.6 meV per Mn below parallel spins. Relaxing this order promised next to no gain, so its structure is the one to which the parallel start relaxed. The list leaves out further states, from +0.6 up."]}}